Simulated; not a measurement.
{"formula": "PdInTiTe3", "space_group": "P2_1/m", "property": "orbital make-up of the electronic states", "method": {"name": "r²SCAN+rVV10, with Löwdin's projections of the states", "program": "our DFT code", "known_error": "In our tests on 61 crystals, our DFT code and VASP agreed within 0.05 eV on a centre and 1 point on a share nine times in ten, but another choice of orbitals often changes a share by 10 to 60% of itself, and typically moves a centre by 0.1 eV, or by 0.3 for an early metal's d and 0.7 for a metal's p."}, "notes": ["Our DFT code projects the states on free atoms' orbitals, made orthogonal by Löwdin's method, and our own script averages over energy, so counts and shares are approximate.", "A shell's centre is the mean energy of the middle 80% of its filled states, over all its element's atoms, and its marks are the means around their 10% and 90% points. Its count includes its share of the bonds, so a formally empty shell has one too.", "Energies are from the Fermi level, and states are counted down to −12 eV, or −17 for In 5s, In 5p, Ti 3d, Te 5s and Te 5p. A shell may have gaps between its marks, so its centre is a mean and needn't be a level. Weight in a distant band can pull a mark far out, and the centre too.", "Densities of states are of both spins, and are converged to about 5%, except beside narrow peaks and in dips. Those at the Fermi level are averaged over about 0.1 eV, so beside a steep edge they take in its tail.", "The rest of the states lies in shells that aren't named, such as most elements' outer s, or in no orbital, as between the atoms. Most metals' empty p shells aren't projected on, so their neighbours' counts and shares take in part of that weight.", "These states are calculated without spin–orbit coupling, which would split In 5p and Te 5p."], "values": {"filled_shells": {"Pd 4d": {"electrons_per_atom": 9.3, "centre_eV": -2.95, "lower_mark_eV": -4.6, "upper_mark_eV": -1.1}, "In 5s": {"electrons_per_atom": 1.7, "centre_eV": -3.76, "lower_mark_eV": -6.6, "upper_mark_eV": -0.7}, "In 5p": {"electrons_per_atom": 1.3, "centre_eV": null, "lower_mark_eV": null, "upper_mark_eV": -1.1}, "Ti 3d": {"electrons_per_atom": 2.8, "centre_eV": -1.95, "lower_mark_eV": -5.5, "upper_mark_eV": -0.4}, "Te 5s": {"electrons_per_atom": 1.8, "centre_eV": -11.43, "lower_mark_eV": -12.2, "upper_mark_eV": -7.7}, "Te 5p": {"electrons_per_atom": 4.3, "centre_eV": -3.02, "lower_mark_eV": -5.3, "upper_mark_eV": -0.8}}, "states_at_the_fermi_level_per_eV_per_atom": 0.41, "mean_states_per_eV_per_atom_in_ranges_from_the_fermi_level": {"−1.5 to 0 eV": 0.71, "−0.3 to 0 eV": 0.48, "0 to 0.3 eV": 0.29, "0 to 1.5 eV": 0.57}, "shares_at_the_fermi_level_percent": {"Te 5p": 42, "Ti 3d": 27, "Pd 4d": 18, "In 5s": 6, "In 5p": 2, "Te 5s": 1, "the rest": 3}, "states_at_the_fermi_level_per_eV_per_atom_of_its_element": {"Pd 4d": 0.45, "In 5s": 0.15, "In 5p": 0.059, "Ti 3d": 0.65, "Te 5s": 0.009, "Te 5p": 0.34}}, "structure": {"cell": {"a": 8.334, "b": 3.861, "c": 10.237, "beta": 110.92}, "sites": [["Pd", "2e", 0.0846, 0.25, 0.1082], ["In", "2e", 0.2791, 0.25, 0.7866], ["Ti", "2e", 0.7169, 0.25, 0.679], ["Te", "2e", 0.0683, 0.25, 0.3606], ["Te", "2e", 0.5533, 0.25, 0.3795], ["Te", "2e", 0.7313, 0.25, 0.9502]], "relaxed_in": "r²SCAN+rVV10", "starting_structure": "a calculated one from the Alexandria database"}, "ground_state": {"method": "r²SCAN+rVV10", "program": "our DFT code", "energy_above_hull_meV_per_atom": 104, "magnetic_order": "none"}, "notes_on_the_results": {"notes": ["Part of In 5p lies far down, among the s bands, which pull its lower mark down to −11.8 eV, and can pull its centre too, which comes out at −4.85 eV, so neither is given as a value.", "Within 1.5 eV of the Fermi level the density of states, per eV and atom and averaged over about 0.1 eV, is highest (1.22) at +1.40 eV. Within 1.5 eV of the Fermi level it is lowest (0.16) at +0.50 eV."]}, "run_times": {"this_property": ["Our DFT code, r²SCAN+rVV10 single point with density of states (12 atoms, 180 k-points, 1,071-point k-mesh for the density of states): 54 s on 16 vCPUs (AMD EPYC)."]}}